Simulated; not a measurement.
{"material": "A free film of cubic (Fm-3m) ZrO2 with (100) faces, 4 layers of cations thick, at its crystal's own lattice, bare", "series": ["A free film of ZrO2 with faces that come from the fluorite cube's {100}, 4 layers of cations thick, at its crystal's own lattice, bare. What changes is the phase and its face.", "A free film of cubic (Fm-3m) ZrO2 with (100) faces, at its crystal's own lattice, bare. What changes is the thickness.", "A free film of a compound in the phase cubic (Fm-3m) with (100) faces, 4 layers of cations thick, at its crystal's own lattice, bare. What changes is the compound."], "method": "Plane-wave PAW DFT in VASP 6.6.1, with static nuclei and a 600 eV cutoff, on a neutral periodic film of Zr8O16 with 14 Å of vacuum and a dipole correction. It was cut from the crystal's r²SCAN+rVV10 structure (indexed on a cell of 5.080, 5.080 and 5.080 Å at 90.0°, 90.0° and 90.0°), with a face of 5.080 × 5.080 Å at 90.0°. Energies are on a 2×2 k-mesh that is shifted off Γ. Levels are on a 2×2 one with Γ, which can miss a band's edge, and so are HSE06's energies, as differences from r²SCAN+rVV10's. One-shot HSE06 is HSE06's energy and levels on r²SCAN+rVV10's orbitals, without self-consistency. There is no vibrational energy, substrate or electrode. The learned potential PET-MAD, with an electrostatic term of ours, relaxed 173 arrangements of a face on 1 cut between the layers of cations, with the inside held, and then 38 whole films. It also relaxed 5 starts made from the forms that like films take at another thickness or strain, in a smaller cell or in a like compound. With steps from PET-MAD, r²SCAN+rVV10 relaxed 5 structures, and this is the lowest. The others ended +0.01, +1.04, +2.69 and +2.69 eV from it. One that only DFT keeps may have little or no barrier against leaving its phase. No larger cell was searched, and no other phase unless this film or a like one fell into it. Every atom was free, with no symmetry. The other functionals' values are single points on that structure and on its crystal's. Quantum ESPRESSO's are from its version 7.5, on PseudoDojo's norm-conserving files at 90 Ry. By our own marks, a film keeps its phase if at most a twentieth of its middle layers' bonds break, as few are new, and as vectors they lie within 0.11 Å of the crystal's on average. A bond that moves by over 1.2 Å counts as broken.", "known_errors": ["r²SCAN+rVV10's bare surface energies, as means over Wulff shapes, against 17 measured on oxides, nearly all by calorimetry on powders: 28% off on average (our mark is 25%), and 7 are too large in size; the changes between them are 79% off (mark 50%), and 37 of 49 go the right way. This missed our marks. The measurements disagree too: monoclinic ZrO2 has 3.45 J/m² by its heat of solution (Radha et al., 2009), and 1.93 by that of adsorbing water (Drazin and Castro, 2015).", "r²SCAN+rVV10's shifts of the outer atoms, against 18 from diffraction on TiO2, Al2O3, MgO and ZnO: 64% off on average (our mark is 40%), and 12 are too large in size; 16 of 18 have the right sign. This missed our marks.", "The crystals' ionisation energies in HSE06, one-shot or self-consistent, against 9 from photoemission on oxides and GaN: 7% off on average (our mark is 10%), and 3 are too large in size; the changes between them are 71% off (mark 50%), and 24 of 27 go the right way. This missed our marks.", "A search with twice the effort, from another seed, found a lower form, by over 0.02 J/m², in 0 of 40 bare films that keep their phase. The largest gain was 0.00 J/m², or 0% of their mean surface energy.", "The records give the forms so found, but a film with no such start may have missed as much.", "In PBEsol, Quantum ESPRESSO's energies for each area differ from VASP's by 1.1% on average, in 82 of our bare films.", "On average over the 319 of our bare ZrO2 films that had both, one-shot HSE06 differs from self-consistent HSE06 by 0.2% in the energy for each area, +0.05 eV (+0.6%) in the ionisation energy and +0.12 eV (+2.4%) in the gap."], "doubts": ["Some of these results are doubtful; see the notes after them."], "thickness_at_the_crystal's_density_nm": 1.02, "r²SCAN+rVV10_phase": "Of the 48 bonds that its middle has as cut, it has broken 0, and it has made 0 new. As vectors they lie 0.37 Å from the crystal's. The coordination there is 5.5. So it has left its phase, as it was cut. Of the compound's crystals that we calculated, each turned and strained to fit, the nearest to its middle is tetragonal (P4₂/nmc), with the atoms a root-mean-square 0.08 Å off, and the next is cubic P-43m (the rhombohedral R3m phase before any strain), at 0.22 Å.", "energies": {"about": "The film's energy over that of its crystal, for the area of its two faces, so it's their mean.", "excess_energy_J_per_m2": {"r²SCAN+rVV10": 1.435, "r²SCAN": 1.149, "PBEsol": 1.173, "LDA": 1.538, "one-shot HSE06": 1.062, "HSE06": 1.074, "PBEsol in Quantum ESPRESSO": 1.188, "spread_as_percent_of_the_main_value": 33}, "the_compound's_usual_phase": "monoclinic (P2₁/c)", "the_film's_energy_over_that_phase's_crystal_meV_per_cation": {"r²SCAN+rVV10": 715.7, "r²SCAN": 630.3, "PBEsol": 615.6, "LDA": 714.2, "one-shot HSE06": 602.0, "HSE06": 602.3}, "its_own_crystal's_part_of_that_meV_per_cation": {"r²SCAN+rVV10": 138.1, "r²SCAN": 167.6, "PBEsol": 143.3, "LDA": 94.9, "one-shot HSE06": 174.4, "HSE06": 169.9}}, "r²SCAN+rVV10_stress": {"about": "The film's stress beyond its crystal's, as the mean of its two faces. It's positive where a face would shrink, and x is along the cell's first axis.", "excess_stress_N_per_m": {"xx": 1.64, "yy": 1.64, "xy": 5.89}}, "levels_eV": {"the_top's_vacuum_over_the_bottom's": {"r²SCAN+rVV10": 0.0, "r²SCAN": 0.0, "PBEsol": 0.0, "LDA": 0.0, "HSE06": 0.0}, "about_the_edges": "Against the vacuum beside each face. The film's own edges are its last filled and first empty levels, wherever in the film they lie.", "the_film's_own_edges": {"r²SCAN+rVV10": {"top": {"ionisation_energy": 7.61, "electron_affinity": 3.66}, "bottom": {"ionisation_energy": 7.61, "electron_affinity": 3.66}, "gap": 3.95}, "one-shot HSE06": {"top": {"ionisation_energy": 8.39, "electron_affinity": 3.22}, "bottom": {"ionisation_energy": 8.39, "electron_affinity": 3.22}, "gap": 5.17}, "HSE06": {"top": {"ionisation_energy": 8.34, "electron_affinity": 3.29}, "bottom": {"ionisation_energy": 8.34, "electron_affinity": 3.29}, "gap": 5.05}}}, "r²SCAN+rVV10_structure": {"about": "Coordinations are Hoppe's effective ones, with their weighted bond lengths. An anion's charge is Bader's, with its hydrogens'. A face's anions are those down to 1.2 Å under its outer layer of cations.", "space_group_within_0.05_A": "Pmmn", "its_cut_leaves_two_like_faces": true, "the_crystal": {"coordination": 8.0, "bond_A": 2.2, "bader_charge_e": 2.71, "anions": ["8 O on 4 cations at 2.20 Å, -1.36 e"]}, "layers_of_cations_from_the_top": {"coordination": [4.6, 5.5, 5.5, 4.6], "bond_A": [2.05, 2.104, 2.104, 2.05], "bader_charge_e": [2.6, 2.67, 2.67, 2.6]}, "spacings_between_them_A": [2.652, 2.642, 2.652], "their_changes_from_the_crystal's_percent": [4.4, 4.0, 4.4], "each_face's_anions_and_any_foreign_ones_inside": {"top": ["2 O on 2 cations at 2.03 Å, -1.27 e", "2 O on 4 cations at 2.26 Å, -1.34 e"], "bottom": ["2 O on 2 cations at 2.03 Å, -1.27 e", "2 O on 4 cations at 2.26 Å, -1.34 e"]}, "cell_A": [[5.08, 0.0, 0.0], [0.0, 5.08, 0.0], [0.0, 0.0, 23.8]], "fractional_positions": {"O": "0.2503 0.7514 0.7064; 0.7503 0.2514 0.7064; 0.2504 0.2514 0.6279; 0.7504 0.7515 0.6279; 0.2503 0.7514 0.5960; 0.7503 0.2514 0.5960; 0.7495 0.7515 0.5144; 0.2495 0.2515 0.5144; 0.2494 0.7514 0.4856; 0.7494 0.2514 0.4856; 0.2495 0.2506 0.4040; 0.7494 0.7506 0.4040; 0.2493 0.7505 0.3721; 0.7494 0.2505 0.3721; 0.2494 0.2505 0.2936; 0.7494 0.7505 0.2936", "Zr": "0.5003 0.0013 0.6670; 0.0003 0.5013 0.6669; 0.0000 0.0010 0.5555; 0.5000 0.5010 0.5555; 0.9999 0.5010 0.4445; 0.4999 0.0010 0.4445; 0.4994 0.5005 0.3331; 0.9994 0.0005 0.3330"}}, "notes_on_the_results": {"doubts": ["This film has left the phase that it was cut from, so its values are those of what it became, and its energy for each area isn't that phase's surface energy. "]}, "run_times": ["a search of the faces with the learned potential PET-MAD, 2 runs (24 atoms): 135 to 163 s each on 16 vCPUs (Intel Xeon).", "relaxations with the learned potential PET-MAD (24 atoms): 40 s on 8 vCPUs (AMD EPYC).", "a film's PBEsol single point in Quantum ESPRESSO (24 atoms): 159 s on 16 vCPUs (AMD EPYC).", "a crystal's PBEsol single point in Quantum ESPRESSO (12 atoms): 27 s on 8 vCPUs (AMD EPYC)."]}